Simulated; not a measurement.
{"formula": "IrSbS", "space_group": "Pbca", "property": "point defect", "of": {"defect": "Se on S's site"}, "method": {"name": "HSE06 supercell at one k-point, with the atoms held where r²SCAN left them after a search in PBEsol, and corrected for its size", "program": "VASP 6.6.1, with our DFT code for the band gap and the permittivities, and pydefect 0.10.1 for the correction"}, "notes": ["Charges from +2 to −2 were calculated, in a supercell of 96 atoms whose images lie 12.3 Å apart. There, at one mean-value k-point, away from Γ, VASP relaxed 15 defect structures with PBEsol, and then, with r²SCAN, the best at each charge that the defect held. A relaxation stops, often at its first step in the second functional, once it is predicted to gain under 4 meV more in the first or 8 meV in the second, and that gain is counted. One that runs out of steps may have up to 50 meV left. The size correction (after Kumagai and Oba) uses a static permittivity of 17.3 to 19.3 by axis.", "VASP then ran HSE06 on one of the defect's structures and on the perfect cell, with the atoms held. Those are the states that were stable in r²SCAN or might become so, and the hybrid hasn't tested any other charge. The valence-band top is the perfect cell's highest level, moved by r²SCAN's step from its k-point to the true top, and the gap of 2.1 eV is HSE06's by our DFT code. These values leave out spin–orbit coupling, which hardly changes the ground state's gap.", "An electron that might trap itself beside it wasn't sought. Only the nearest neighbours are listed, so longer bonds may be left out.", "The remaining notes are on the crystal's structure and ground state.", "The gap in r²SCAN is typically 20 to 30% too narrow, by our tests."], "caution": "Some of these results are doubtful; see the notes after them.", "structure": {"cell": {"a": 6.074, "b": 6.159, "c": 12.189}, "sites": [["Ir", "8c", 0.0102, 0.1755, 0.1202], ["Sb", "8c", 0.118, 0.061, 0.3203], ["S", "8c", 0.1226, 0.6905, 0.5675]], "relaxed_in": "r²SCAN", "starting_structure": "a guess, made by putting other elements into another crystal's structure, and relaxing or resizing it with learned potentials"}, "values": {"host_band_gap_eV": 2.08, "stable_charges": [0], "transition_levels": []}, "ground_state": {"method": "r²SCAN", "program": "our DFT code", "energy_above_hull_meV_per_atom": 0, "magnetic_order": "none"}, "notes_on_the_results": {"notes": ["The defect is neutral at every Fermi level, with no level found in the gap. No positive state was found to be stable in the gap. No negative state was found to be stable in the gap.", "Counting from the valence-band top, the study from r²SCAN's energies, in the same gap, has no level in the gap.", "At a charge of 0, it has 3 Ir at 2.50 Å and 1 Sb at 2.60 Å, where S had 3 Ir at 2.43 to 2.46 Å and 1 Sb at 2.52 Å.", "Another form of this crystal is 4 meV per atom lower, so this one may be unstable to a distortion that this supercell can't hold."], "on_the_method": {"known_error": "This sort of defect wasn't checked systematically, but donors' levels deeper than 0.1 eV were 0.3 eV from measured ones on average, and anion vacancies' 0.5 eV."}}, "run_times": {"this_property": ["Our DFT code, r²SCAN single point (24 atoms, 24 k-points): 16 s on 4 vCPUs (AMD EPYC).", "Our DFT code, HSE06 single point with band energies (24 atoms, 75 k-points, bands at 6 k-points): 7.0 min on 32 vCPUs (AMD EPYC).", "Our DFT code, r²SCAN single point with band energies (24 atoms, 75 k-points, bands at 4 k-points): 9 s on 16 vCPUs (AMD EPYC).", "Our DFT code, r²SCAN DFPT Γ-point phonons, permittivity and Born charges with their ground state (24 atoms, 48 k-points, further k-points of its own for the field's response): 2.7 min on 16 vCPUs (AMD EPYC).", "pydefect, finite-size charge corrections, 12 runs: 1 to 3 s each on 4 vCPUs (AMD EPYC), summing to 28 s.", "Its runs, timed or not, include those on the perfect crystal, and the semilocal search for the defect's structures."]}}